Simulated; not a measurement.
{"formula": "Au3Ge2Sb2", "space_group": "C2/m", "property": "relaxed structure and formation energy", "method": {"name": "r²SCAN", "program": "our DFT code", "known_error": "On compounds other than oxides and halides in our tests, it missed measured formation enthalpies by 0.06 eV per atom and volumes by 1.6% on average. Its competing phases and elements may have used any of our builds. Put on one zero, their energies agreed within 0.13 meV per atom in nine of ten, but about one magnetic run in fifty ended in another state."}, "notes": ["A learned potential took the relaxation's first steps, and DFT finished it. No distortion of lower symmetry was looked for, except any that an order of spins or orbitals brings, so the crystal may be unstable against one.", "The values with spin–orbit coupling rest on a further run, with no atom moved. All the others leave it out. In our tests on six compounds, our DFT code and VASP differed by 0.01 eV per atom on average in the coupling's effect on the formation energy.", "The hull is built from a list of measured and predicted phases of these elements, in the same method. Most of those were relaxed by a learned potential and then loosely by DFT, which in a few left the potential's cell as it was.", "In our tests the cohesive energies of 22 transition metals missed by 0.4 eV per atom on average, and a compound carries its elements' errors in proportion.", "The states at the Fermi level are averaged over about 0.1 eV.", "A label such as Au1 counts that element's sites, in the structure's order.", "The formation energy is relative to fcc Au, diamond Ge and rhombohedral Sb.", "Our list of phases has no other structure of this formula, so none was compared."], "values": {"formation_energy_eV_per_atom": 0.05, "energy_above_hull_meV_per_atom": 90, "cohesive_energy_eV_per_atom": 3.25, "band_gap_eV": 0.0, "states_at_fermi_level_per_eV_per_atom": 0.33, "unenhanced_sommerfeld_coefficient_mJ_per_K2_per_mol_of_atoms": 0.79, "density_g_per_cm3": 10.21, "volume_Å3_per_atom": 22.77, "magnetic_order": "none", "formation_energy_with_spin_orbit_eV_per_atom": 0.033, "band_gap_with_spin_orbit_eV": 0.0, "states_at_fermi_level_with_spin_orbit_per_eV_per_atom": 0.33, "dimensions_of_bonding": 3, "is_polar": false, "nearest_neighbours_Å": {"Au–Ge": 2.5, "Ge–Ge": 2.5, "Au–Sb": 2.79}, "neighbours": {"Au1": "2 Ge at 2.61 Å and 4 Sb at 2.79 Å", "Au2": "3 Ge (2 at 2.50 and 1 at 3.05 Å, the nearest two 120° apart), 2 Au at 2.82 Å and 2 Sb at 2.88 and 2.92 Å", "Ge": "1 Ge at 2.50 Å and 4 Au (2 at 2.50, 1 at 2.61 and 1 at 3.05 Å)", "Sb": "4 Au (2 at 2.79, 1 at 2.88 and 1 at 2.92 Å)"}, "shortest_distances_of_other_pairs_Å": {"Ge–Sb": 3.37, "Sb–Sb": 3.52}, "lowest_mixture_of_other_formulas": [{"formula": "AuGeSb", "space_group": "C2", "share_of_atoms": 0.857, "formation_energy_eV_per_atom": -0.046, "structure_is_by_analogy": true}, {"formula": "Au", "share_of_atoms": 0.143}], "energy_above_that_mixture_meV_per_atom": 90}, "structure": {"cell": {"a": 12.969, "b": 4.334, "c": 5.672, "beta": 90.13}, "sites": [["Au", "2a", 0, 0, 0], ["Au", "4i", 0.3185, 0, 0.5253], ["Ge", "4i", 0.0885, 0, 0.413], ["Sb", "4i", 0.3649, 0, 0.0298]], "relaxed_in": "r²SCAN", "before_relaxation": {"source": "a calculated one from the Alexandria database", "space_group": "P-1", "cell": {"a": 4.475, "b": 5.648, "c": 6.841, "alpha": 90.7, "beta": 108.45, "gamma": 90.17}, "sites": [["Au", "1a", 0, 0, 0], ["Au", "2i", 0.3152, 0.4751, 0.6353], ["Ge", "2i", 0.0965, 0.5829, 0.1838], ["Sb", "2i", 0.376, 0.9733, 0.7343]]}}, "notes_on_the_results": {"notes": ["The crystal's relaxation began in space group P-1 with 7 atoms in the primitive cell, and ended within 0.03 Å of the higher symmetry of space group C2/m.", "No lower state came from starting with parallel or opposed spins."]}, "run_times": {"relaxation_and_ground_state": ["The learned potential PET-MAD, first guess at the structure, which DFT may not use (7 atoms): 10 s on 4 vCPUs (Intel Xeon).", "Our DFT code, r²SCAN single point, 5 runs (7 atoms): from 13 s (210 k-points, light settings) to 16 s (252 k-points, light settings) on 4 vCPUs (AMD EPYC), summing to 75 s.", "Our DFT code, r²SCAN single point, 8 runs (spin-polarised, light settings): from 9 s (7 atoms, 210 k-points) to 26 s (14 atoms, 120 k-points) on 16 vCPUs (AMD EPYC), summing to 2.2 min.", "Our DFT code, r²SCAN relaxation, 2 runs (7 atoms): 22 s (270 k-points, 9 steps) and 45 s (600 k-points, 8 steps) on 16 vCPUs (AMD EPYC).", "Our DFT code, r²SCAN single point with band energies (7 atoms, 320 k-points, bands at 658 k-points): 15 s on 16 vCPUs (AMD EPYC).", "Our DFT code, r²SCAN single point with density of states (7 atoms, 128 k-points, 1,024-point k-mesh for the density of states): 13 s on 16 vCPUs (AMD EPYC).", "Our DFT code, r²SCAN+SOC single point with density of states (7 atoms, 128 k-points, 1,024-point k-mesh for the density of states): 45 s on 16 vCPUs (AMD EPYC).", "Together these used 78 vCPU-minutes."]}}